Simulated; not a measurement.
{"formula": "Gd6FeCl10", "space_group": "P-1", "property": "band gap", "method": {"name": "HSE06, without phonons or spin–orbit coupling", "program": "dft", "known_error": "In our tests on 44 magnetic insulators of 3d metals, HSE06 missed the measured gap, mostly an edge of absorption, by 0.7 eV on average, and was usually too wide."}, "notes": ["Whether the gap is direct is judged in the zone of the magnetic cell, which is twice as large as the crystal's primitive cell and folds its bands.", "HSE06 can hold up moments and open a false gap in a compound that is really a metal, as many with one d electron or a mixed valence are.", "HSE06 with spin–orbit coupling isn't set up here for magnets.", "The remaining notes are on the crystal's structure and ground state.", "r²SCAN+rVV10 can choose the wrong magnetic order, or give one to a crystal that really has none.", "r²SCAN puts the magnetic metals Cr, Fe and Co too low in energy beside many of their compounds, so this crystal's energy above the hull may be too high."], "structure": {"cell": {"a": 7.101, "b": 8.722, "c": 8.688, "alpha": 110.16, "beta": 97.35, "gamma": 107.43}, "sites": [["Gd", "2i", 0.0206, 0.6939, 0.8977], ["Gd", "2i", 0.1285, 0.0477, 0.7542], ["Gd", "2i", 0.3866, 0.1567, 0.2036], ["Fe", "1a", 0, 0, 0], ["Cl", "2i", 0.0954, 0.3723, 0.8309], ["Cl", "2i", 0.1857, 0.7294, 0.6334], ["Cl", "2i", 0.2598, 0.0812, 0.4622], ["Cl", "2i", 0.3743, 0.4774, 0.287], ["Cl", "2i", 0.4479, 0.8245, 0.0782]], "relaxed_in": "r²SCAN+rVV10", "starting_structure": "a guess, made by putting other elements into another crystal's structure, and relaxing or resizing it with learned potentials"}, "values": {"band_gap_eV": 0.99, "gap_type": "indirect, but nearly direct", "least_direct_gap_eV": 1.02, "band_gap_with_spin_orbit_eV": null}, "ground_state": {"method": "r²SCAN+rVV10", "program": "dft", "energy_above_hull_meV_per_atom": 3, "band_gap_eV": 0.5, "magnetic_order": "antiferromagnetic"}, "run_times": {"this_property": ["HSE06 single point with band energies, 2 runs (34 atoms, 6 k-points, bands at 6 k-points, spin-polarised): 84 s to 2.2 min each on 32 vCPUs (Intel Xeon).", "PBEsol+U single point, 6 runs (34 atoms, 4 k-points, spin-polarised): 33 to 58 s each on 4 vCPUs (Intel Xeon), summing to 4.7 min.", "PBEsol+U search for the lowest filling of the orbitals (34 atoms, 4 k-points, spin-polarised, light settings): 3.9 min on 4 vCPUs (Intel Xeon).", "Together these used 2.5 vCPU-hours."]}}